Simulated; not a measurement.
{"formula": "LaY7O12", "space_group": "I2_12_12_1", "property": "second-order optical susceptibility", "method": {"name": "r²SCAN perturbation theory to third order, for the electrons at low frequency with the ions held", "program": "The DFT code, with our own scripts for the figures over directions", "known_error": "In our tests on 17 crystals with gaps over 1.5 eV in r²SCAN, a main entry was typically 15% from the one measured with infrared light and at worst 3 times it, in NaNO₂, and small entries were far rougher."}, "notes": ["The response has local fields but no excitons, and keeps r²SCAN's own gap, which is about 4.3 eV on its k-mesh, though a mesh can miss the band edges.", "d is half of χ⁽²⁾, in Voigt's notation with x, y and z along a, b and c. Symmetry, and Kleinman's at low frequency, gives the entries that aren't listed, and all change sign in the inverted crystal.", "A powder's d is Kurtz and Perry's root mean square over orientations, which ignores phase matching. The largest d is a size, without its sign.", "Miller's ratio is the powder's d over the cube of the mean linear susceptibility.", "A direction in square brackets is a lattice vector's.", "The remaining notes are on the crystal's structure and ground state.", "The gap in r²SCAN is typically 20 to 30% too narrow, by our tests."], "values": {"powder_d_pm_per_V": 0.29, "largest_d_with_pump_and_harmonic_polarised_alike_pm_per_V": 0.4, "light_polarised_for_that_d": "along [111]", "d_pm_per_V": {"d14": 0.34}, "refractive_indices_for_light_polarised": {"along a": 1.949, "along b": 1.944, "along c": 1.95}, "miller_ratio_pm_per_V": 0.013}, "structure": {"cell": {"a": 10.697, "b": 10.707, "c": 10.721}, "sites": [["La", "4c", 0, 0.25, 0.2214], ["Y", "4a", 0.2852, 0, 0.25], ["Y", "4a", 0.7786, 0, 0.25], ["Y", "4b", 0.25, 0.214, 0], ["Y", "4b", 0.25, 0.7178, 0], ["Y", "4c", 0, 0.25, 0.7172], ["Y", "8d", 0.0025, 0.4989, 0.9955], ["O", "8d", 0.0977, 0.141, 0.869], ["O", "8d", 0.104, 0.3658, 0.3765], ["O", "8d", 0.1289, 0.4001, 0.6432], ["O", "8d", 0.1335, 0.0897, 0.134], ["O", "8d", 0.1394, 0.1305, 0.5988], ["O", "8d", 0.146, 0.3711, 0.0971]], "relaxed_in": "r²SCAN", "starting_structure": "a guess, made by putting other elements into another crystal's structure, and relaxing or resizing it with learned potentials"}, "ground_state": {"method": "r²SCAN", "program": "dft", "energy_above_hull_meV_per_atom": 13, "magnetic_order": "none"}, "run_times": {"this_property": ["r²SCAN DFPT Raman tensors and χ⁽²⁾ with their ground state (40 atoms, 2×2×2 k-mesh, further k-points of its own for the field's response): 2.2 min on 16 vCPUs (AMD EPYC)."]}}